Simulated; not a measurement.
{"formula": "RbSc(SeO3)2", "space_group": "P6_3mc", "property": "relaxed structure and ground state", "method": {"name": "optB88-vdW", "program": "VASP 6.6.1", "in_general": "The crystal is relaxed with density functional theory in VASP, a plane-wave PAW code, using optB88-vdW, a nonlocal van der Waals functional, with spin. DFT starts from a learned potential's guess (PET-MAD or PET-OMat) where that lies near the starting structure, and from the starting structure too where the guess goes far. A few collinear magnetic orders are tried wherever a moment survives, and the relaxation keeps the starting symmetry unless such an order lowers it. All this is at 0 K, for perfectly ordered crystals, without zero-point energy, spin–orbit coupling or a Hubbard U. VASP gives the energies, forces and stresses, and our own optimiser moves the atoms and the cell, with the stress corrected for the finite cutoff."}, "structure": {"cell": {"a": 5.67, "c": 11.845}, "sites": [["Rb", "2b", "1/3", "2/3", 0], ["Sc", "2b", "1/3", "2/3", 0.3142], ["Se", "2a", 0, 0, 0.3497], ["Se", "2b", "1/3", "2/3", 0.6509], ["O", "6c", 0.1569, 0.8431, 0.418], ["O", "6c", 0.4915, 0.5085, 0.7139]], "relaxed_in": "optB88-vdW", "starting_structure": "a measured one from the Crystallography Open Database", "before_relaxation": {"space_group": "P6_3mc", "cell": {"a": 5.593, "c": 12.233}, "sites": [["Rb", "2b", "1/3", "2/3", 0], ["Sc", "2b", "1/3", "2/3", 0.31], ["Se", "2a", 0, 0, 0.346], ["Se", "2b", "1/3", "2/3", 0.6551], ["O", "6c", 0.1559, 0.8441, 0.4097], ["O", "6c", 0.4894, 0.5106, 0.7129]]}}, "values": {"volume_Å3_per_atom": 16.49, "density_g_per_cm3": 3.87, "formation_energy_eV_per_atom": -1.912, "band_gap_eV": 4.12, "least_direct_gap_eV": 4.12, "magnetic_order": "none"}, "measured": ["Measured at 298 K: a = 5.593 Å and c = 12.233 Å (Song and Ok, Inorganic Chemistry, 2015; COD 4342920). The relaxed volume is 0.5% smaller. In the measured cell, the relaxed fractional coordinates put every atom within 0.09 Å of its measured place. One Se atom's 3 nearest O in the measured crystal lie at a mean of 1.67 Å, and in the relaxed one the same atoms lie at a mean of 1.72 Å. Either the calculation or the measurement may be at fault, since published coordinates are often much less sure than the cell."], "notes_on_the_results": {"notes": ["Relaxed RbSc(SeO₃)₂: space group P6_3mc, 20 atoms in the primitive cell, 16.49 Å³ per atom, 3.87 g/cm³", "Neighbours: Rb has 9 O (6 at 3.00 and 3 at 3.06 Å) [3 more O at 3.73 Å]. Sc has 6 O (3 at 2.09 and 3 at 2.12 Å) [ScO₆ octahedron]. Se1 has 3 O at 1.74 Å [SeO₃ trigonal pyramid]. Se2 has 3 O at 1.72 Å [SeO₃ trigonal pyramid]. O1 has 1 Se at 1.74 Å, 1 Sc at 2.12 Å (Se–O–Sc 117°) and 2 Rb at 3.00 Å. O2 has 1 Se at 1.72 Å, 1 Sc at 2.09 Å (Se–O–Sc 171°) and 1 Rb at 3.06 Å. The shortest Rb–Sc distance is 3.72 Å.", "Formation energy: −1.912 eV per atom, from bcc Rb (space group Im-3m), hcp Sc (space group P6_3/mmc), trigonal Se (space group P3_121) and O₂ molecules.", "Magnetism: no moments survive from a start with parallel spins.", "Band gap (optB88-vdW): 4.12 eV, direct, at Γ. The valence bands are as high at a point near k = (0.08, 0.04, 0), to within 0.01 eV. Here k is in the reciprocal axes of the conventional cell."]}, "run_times": {"this_calculation": ["VASP, optB88-vdW single point, 2 runs (20 atoms): 1.7 min (81 k-points) and 3.8 min (32 k-points, spin-polarised, light settings) on 32 vCPUs (AMD EPYC).", "The learned potential PET-OMat, finite-difference Hessian to precondition DFT's relaxation (20 atoms): 10 s on 4 vCPUs (AMD EPYC).", "VASP, optB88-vdW relaxation (20 atoms, 32 k-points, 5 steps): 6.9 min on 32 vCPUs (AMD EPYC).", "VASP, optB88-vdW single point with band energies (20 atoms, 32 k-points, bands at 49 k-points): 3.2 min on 32 vCPUs (Intel Xeon).", "Together these used 8.3 vCPU-hours."]}}